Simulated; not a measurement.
{"material": "amorphous Zr₉₄Al₆ oxide", "nominal_atomic_percent": {"Al": 2.02, "O": 66.33, "Zr": 31.65}, "how_its_cells_were_made": "The learned potential PET-MAD-S 1.6 cooled 6 melts of about 101 atoms (starting temperature 3600 to 3900 K) at 79 to 250 K/ps, with its pressure corrected to DFT's, to 45% of their starting temperature, and then to 300 K in a few ps. VASP, in r²SCAN+rVV10 without spin, then relaxed each glass's atoms and volume at 0 K. Springs kept the hot anions from pairing. So fast a quench leaves more disorder than a real glass has, and the composition may really crystallise or unmix.", "cell": "Number 6 of 6. One cell's values scatter about the glass's.", "atoms_in_the_cell": {"Al": 2, "O": 67, "Zr": 32}, "structure": {"method": "A learned potential's quench, last relaxed in r²SCAN+rVV10 by our DFT code.", "cubic_cell_side_angstrom": 10.775, "positions_angstrom": {"Al": [[4.11, 8.46, 2.16], [5.97, 9.66, 0.06]], "O": [[4.59, 7.4, 8.23], [4.98, 5.8, 10.6], [8.0, 8.59, 3.45], [2.26, 0.44, 0.46], [1.01, 1.77, 5.36], [5.85, 9.39, 6.63], [7.47, 8.99, 0.69], [5.52, 1.75, 2.79], [8.37, 3.29, 0.29], [10.09, 2.75, 7.58], [8.71, 5.96, 3.14], [3.7, 6.76, 2.39], [3.06, 5.97, 6.23], [0.23, 0.31, 2.64], [6.57, 9.58, 9.16], [10.74, 2.92, 1.5], [2.39, 4.58, 0.98], [3.32, 0.88, 8.39], [8.55, 8.82, 7.96], [4.32, 7.93, 5.11], [2.77, 9.58, 2.37], [6.17, 6.86, 3.73], [7.88, 1.8, 6.33], [7.26, 10.6, 4.99], [10.59, 5.89, 1.25], [8.34, 0.77, 10.64], [2.17, 6.01, 9.08], [0.5, 1.72, 9.83], [2.62, 4.83, 4.0], [1.08, 7.67, 6.37], [5.95, 1.55, 8.07], [10.15, 8.76, 2.21], [2.95, 9.85, 6.12], [5.76, 5.15, 5.7], [4.94, 3.95, 8.32], [2.68, 3.24, 9.36], [4.94, 4.36, 3.06], [3.27, 3.03, 6.25], [8.95, 0.49, 8.26], [0.09, 9.87, 10.3], [7.87, 5.75, 0.79], [9.85, 9.85, 5.55], [1.09, 7.09, 3.75], [9.76, 6.17, 5.68], [2.39, 2.22, 2.68], [5.88, 3.31, 0.08], [9.47, 7.74, 10.53], [0.88, 0.26, 7.42], [1.75, 7.54, 0.56], [5.22, 9.61, 2.89], [7.9, 0.56, 2.56], [3.78, 2.4, 0.7], [7.87, 3.59, 8.58], [10.16, 6.73, 8.18], [0.89, 4.61, 6.95], [10.22, 4.55, 9.58], [7.29, 6.12, 8.49], [3.6, 0.99, 4.41], [2.5, 8.82, 8.87], [7.58, 7.58, 5.98], [8.15, 4.34, 6.08], [4.57, 8.62, 0.42], [5.73, 2.57, 5.27], [0.05, 4.29, 3.7], [9.47, 1.51, 4.39], [7.84, 3.2, 2.83], [5.48, 0.54, 0.38]], "Zr": [[4.4, 4.4, 1.18], [6.47, 3.48, 6.95], [9.85, 8.01, 6.55], [0.18, 6.41, 10.0], [8.58, 7.52, 1.71], [9.25, 4.38, 1.9], [10.04, 1.15, 6.41], [1.71, 2.61, 0.44], [4.52, 2.2, 9.44], [0.45, 2.29, 3.47], [3.02, 8.08, 6.84], [7.01, 4.87, 10.03], [7.3, 1.77, 4.24], [8.81, 9.6, 9.88], [9.27, 10.18, 3.57], [2.63, 0.94, 6.32], [2.8, 4.49, 7.75], [0.99, 9.67, 1.41], [9.38, 2.27, 9.51], [4.4, 6.05, 4.45], [9.63, 4.78, 7.53], [7.68, 5.9, 4.85], [1.67, 10.68, 9.21], [6.18, 8.86, 4.55], [3.89, 0.68, 2.19], [7.08, 0.14, 7.26], [6.58, 7.87, 7.84], [3.52, 7.28, 9.97], [3.95, 2.95, 4.29], [7.12, 1.8, 1.17], [1.06, 5.71, 5.2], [1.65, 6.11, 2.2]]}}, "density": {"method": "The volume that VASP's r²SCAN+rVV10 gave after the learned potential's quench.", "known_error": "It was 4% from the measured density (root mean square) in 45 oxide glasses and dense films.", "g_per_cm3": 5.37}, "thermal_conductivity": {"method": "Calculated by the harmonic theory of Allen and Feldman, in r²SCAN+rVV10 without spin, by our plane-wave PAW DFT code. That relaxed the cell's atoms again at its volume, to 0.003 eV/Å, and found its force constants by perturbation theory, at 500 eV and Γ. They were interpolated to 4×4×4 wavevectors, with the long-ranged forces of the Born charges. A mode's diffusivity sums its couplings to the others by the heat flux, and we gave that sum's delta function a Gaussian's standard deviation of 1.1 meV, which is four spacings of the lower half of the modes. The modes have Bose–Einstein statistics, and the structure is frozen at every temperature. Anharmonicity, the long free paths of sound waves, any electrons' heat and a film's interfaces are left out.", "known_error": "It usually reads low, and it failed its check on films. For about 55 bulk oxide glasses at room temperature, it gave a median 0.8 of the measured value, and 0.65 to 1.1 for eight in ten. About a quarter of those were measured as diffusivities, which we multiplied by our own heat capacities. For 19 oxide and nitride films the median was 0.8 too, but that range was 0.5 to 1.6, and it predicted the changes between one laboratory's films no better than assuming none. In–Zn and In–Ga–Zn oxides read 0.45 to 0.75, and no oxide of Hf or Zr could be checked. Other temperatures are nearly unchecked, and the cold values can be much lower still, as Si₃N₄'s was at 100 K.", "at_300_k_w_per_m_k": 1.09, "along_x_y_and_z_at_300_k_w_per_m_k": [1.04, 1.09, 1.14], "by_temperature_w_per_m_k": {"100 K": 0.515, "150 K": 0.743, "200 K": 0.902, "250 K": 1.01, "300 K": 1.09, "400 K": 1.18, "500 K": 1.24, "600 K": 1.27}}, "dielectric_response": {"method": "Perturbation theory in r²SCAN+rVV10 by our DFT code, on a shifted 2×2×2 mesh, with the ions' part from the harmonic modes at Γ. One soft mode can dominate that part in a cell.", "known_error": "These weren't themselves checked against measurements. In 356 oxide cells both constants were a median 2% above those of a method in VASP, whose static constant erred by about 25% against measured oxides. That one was 1.6 to 1.8 times too high for five of nine films with much La or Zr, and only 0.4 to 0.6 of the four highest measured constants, those of Nb₂O₅, SrTa₂O₆, LaLuO₃ and a bismuth borate.", "electronic_dielectric_constant": 4.65, "static_dielectric_constant": 22.6, "mean_born_charges_e": {"Al": 3.03, "O": -2.57, "Zr": 5.19}}, "notes_on_the_results": {"remarks": ["1 of the 6 melts showed Bragg peaks at first, and ended amorphous only when cooled again, faster."]}, "run_times": ["r²SCAN+rVV10 relaxation, perturbation theory with a field and Allen–Feldman sums in our DFT code (101 atoms): 361 s on 16 vCPUs (AMD EPYC)."]}